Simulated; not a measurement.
{"formula": "C15H15N5O2", "space_group": "P-1", "property": "relaxed structure and formation energy", "method": {"name": "r²SCAN+rVV10", "program": "dft", "known_error": "On molecular and organic crystals with hydrogen in our tests, none with a Hubbard U, it put 14 formation energies 0.1 eV per atom below their measured enthalpies, and made volumes 5% too small, on average. Its competing phases and elements may have used any of our builds. Put on one zero, their energies agreed within 0.13 meV per atom in nine of ten, but about one magnetic run in fifty ended in another state."}, "notes": ["The hull is built from a list of measured and predicted phases of these elements, in the same method. Most of those were relaxed by a learned potential and then loosely by DFT, which in a few left the potential's cell as it was.", "The formation energy leaves out zero-point energy, which matters with so much hydrogen, and in our tests those of compounds rich in N–H bonds lay 0.06 to 0.19 eV per atom below their measured enthalpies.", "The cohesive energy is relative to free atoms, and not to free molecules.", "An organic compound can lie far above the hull and still keep, since its bonds change only over high barriers.", "The groups are judged by their atoms' distances, and leave out bonds to metals.", "A label such as C1 counts that element's sites, in the structure's order.", "The formation energy is relative to graphite, H₂ molecules, O₂ molecules and N₂ molecules.", "Our list of phases has no other structure of this formula, so none was compared."], "caution": "Some of these results are doubtful; see the notes after them.", "structure": {"cell": {"a": 6.518, "b": 9.166, "c": 12.025, "alpha": 83.81, "beta": 89.96, "gamma": 74.74}, "sites": [["C", "2i", -0.0027, 0.2596, 0.0496], ["C", "2i", 0.0112, 0.3665, 0.1208], ["C", "2i", 0.0956, 0.1158, 0.1058], ["C", "2i", 0.166, 0.1378, 0.211], ["C", "2i", 0.2251, 0.074, 0.6069], ["C", "2i", 0.2377, 0.0365, 0.3122], ["C", "2i", 0.2505, 0.011, 0.5046], ["C", "2i", 0.2529, 0.9769, 0.7044], ["C", "2i", 0.3036, 0.8191, 0.699], ["C", "2i", 0.3055, 0.8501, 0.5077], ["C", "2i", 0.3155, 0.8727, 0.3151], ["C", "2i", 0.3753, 0.7945, 0.2173], ["C", "2i", 0.4589, 0.5885, 0.126], ["C", "2i", 0.4653, 0.3006, 0.9355], ["C", "2i", 0.4809, 0.8295, 0.1213], ["H", "2i", 0.0353, 0.4692, 0.6216], ["H", "2i", 0.0445, 0.5109, 0.8901], ["H", "2i", 0.0754, 0.7168, 0.0332], ["H", "2i", 0.1107, 0.0074, 0.0753], ["H", "2i", 0.1345, 0.3435, 0.2859], ["H", "2i", 0.1884, 0.4887, 0.4386], ["H", "2i", 0.182, 0.1969, 0.6062], ["H", "2i", 0.2318, 0.0198, 0.7851], ["H", "2i", 0.2814, 0.595, 0.275], ["H", "2i", 0.3193, 0.742, 0.7756], ["H", "2i", 0.3238, 0.5645, 0.5876], ["H", "2i", 0.3777, 0.3122, 1.0116], ["H", "2i", 0.4325, 0.3889, 0.5804], ["H", "2i", 0.4617, 0.4748, 0.1094], ["H", "2i", 0.4824, 0.0637, 0.9028], ["O", "2i", 0.1173, 0.507, 0.364], ["O", "2i", 0.2954, 0.4669, 0.5733], ["N", "2i", 0.1127, 0.2919, 0.2168], ["N", "2i", 0.2156, 0.1012, 0.4062], ["N", "2i", 0.3297, 0.7562, 0.6042], ["N", "2i", 0.3426, 0.7846, 0.4118], ["N", "2i", 0.3657, 0.6463, 0.218]], "relaxed_in": "r²SCAN+rVV10", "before_relaxation": {"source": "a measured one from the Crystallography Open Database", "space_group": "P-1", "cell": {"a": 6.761, "b": 9.375, "c": 12.22, "alpha": 83.38, "beta": 89.5, "gamma": 75.25}, "sites": [["C", "2i", 0.0039, 0.2515, 0.0529], ["C", "2i", 0.0169, 0.3524, 0.1203], ["C", "2i", 0.0967, 0.1117, 0.1078], ["C", "2i", 0.1631, 0.1316, 0.21], ["C", "2i", 0.2281, 0.0699, 0.5992], ["C", "2i", 0.2348, 0.0324, 0.3105], ["C", "2i", 0.2507, 0.0073, 0.4998], ["C", "2i", 0.2569, 0.9769, 0.6947], ["C", "2i", 0.3052, 0.8229, 0.6922], ["C", "2i", 0.3046, 0.8511, 0.5033], ["C", "2i", 0.3127, 0.8727, 0.3139], ["C", "2i", 0.3723, 0.7964, 0.2164], ["C", "2i", 0.4478, 0.5986, 0.1258], ["C", "2i", 0.4741, 0.297, 0.932], ["C", "2i", 0.4765, 0.8296, 0.1238], ["H", "2i", 0.005, 0.486, 0.631], ["H", "2i", 0.0323, 0.5453, 0.8958], ["H", "2i", 0.0559, 0.7288, 0.0173], ["H", "2i", 0.1113, 0.0212, 0.0803], ["H", "2i", 0.13, 0.324, 0.268], ["H", "2i", 0.177, 0.495, 0.422], ["H", "2i", 0.1942, 0.1723, 0.5999], ["H", "2i", 0.2446, 0.0155, 0.762], ["H", "2i", 0.294, 0.62, 0.266], ["H", "2i", 0.3207, 0.7617, 0.7588], ["H", "2i", 0.336, 0.5516, 0.592], ["H", "2i", 0.4011, 0.3073, 0.9967], ["H", "2i", 0.411, 0.3851, 0.592], ["H", "2i", 0.4551, 0.5045, 0.1062], ["H", "2i", 0.4917, 0.0806, 0.8979], ["O", "2i", 0.1193, 0.5017, 0.3611], ["O", "2i", 0.2935, 0.4668, 0.5738], ["N", "2i", 0.1128, 0.2815, 0.2154], ["N", "2i", 0.2134, 0.0956, 0.4021], ["N", "2i", 0.3299, 0.7599, 0.5997], ["N", "2i", 0.3405, 0.7863, 0.4091], ["N", "2i", 0.358, 0.6532, 0.216]]}}, "values": {"formation_energy_eV_per_atom": -0.145, "energy_above_hull_meV_per_atom": 190, "cohesive_energy_eV_per_atom": 5.02, "band_gap_eV": 1.58, "gap_is_direct": false, "least_direct_gap_eV": 1.68, "density_g_per_cm3": 1.43, "volume_Å3_per_atom": 9.31, "magnetic_order": "none", "covalent_groups_of_non_metals_per_formula_unit": {"C15H11N5": 1, "H2O": 2}, "dimensions_of_bonding": 0, "is_polar": false, "nearest_neighbours_Å": {"H–O": 0.98, "H–N": 1.03, "C–H": 1.08, "C–N": 1.32}, "neighbours": {"C1, C3, C5, C8, C14 and C15": "1 H at 1.08 to 1.09 Å and 2 C at 1.37 to 1.41 Å (C–C–C 107 to 119°)", "C2, C9 and C13": "1 H at 1.08 to 1.09 Å, 1 N at 1.32 to 1.35 Å and 1 C at 1.39 to 1.40 Å (N–C–C 108 to 124°)", "C4, C6, C7, C11 and C12": "1 N at 1.32 to 1.38 Å and 2 C at 1.39 to 1.45 Å", "C10": "2 N at 1.35 Å and 1 C at 1.42 Å", "H1": "1 O at 0.98 Å, facing 1 O at 1.79 Å (O–H···O 166°)", "H2, H3, H4, H7, H8, H10, H12, H14 and H15": "1 C at 1.08 to 1.09 Å", "H5 and H9": "1 N at 1.03 Å, facing 1 O at 1.79 to 1.83 Å (N–H···O 154 to 175°)", "H6": "1 O at 0.99 Å, facing 1 O at 1.74 Å (O–H···O 175°)", "H11 and H13": "1 O at 0.98 to 0.99 Å, facing 1 N at 1.80 to 1.85 Å (O–H···N 168 to 170°)", "O1 and O2": "2 H at 0.98 to 0.99 Å (105 to 107° apart)", "N1 and N5": "1 H at 1.03 Å and 2 C at 1.35 to 1.38 Å (C–N–C 110°)", "N2, N3 and N4": "2 C at 1.32 to 1.35 Å (118 to 119° apart)"}, "lowest_mixture_of_other_formulas": [{"formula": "C", "share_of_atoms": 0.378}, {"formula": "NH3", "space_group": "P2_13", "share_of_atoms": 0.324, "formation_energy_eV_per_atom": -0.365, "structure_is_from": "the Materials Project"}, {"formula": "NH4CH2O2N", "space_group": "Ibam", "share_of_atoms": 0.297, "formation_energy_eV_per_atom": -0.731, "structure_is_from": "the Materials Project"}], "energy_above_that_mixture_meV_per_atom": 190}, "measured": ["Measured at 298 K: a = 6.761 Å, b = 9.375 Å, c = 12.220 Å, α = 83.38°, β = 89.50° and γ = 75.25° (Ghosh et al., Dalton transactions, 2006; COD 7006424). The relaxed volume is 7.4% smaller. In the measured cell, the relaxed fractional coordinates put every atom but H within 0.13 Å of its measured place, and every H within 0.33 Å. A measured place of H is often rough, above all where it was found with X-rays, which hardly see H and put it too near the atom that it is bonded to."], "notes_on_the_results": {"notes": ["DFT reaches this structure both by itself and after a learned potential has taken the relaxation's first steps. No distortion of lower symmetry was looked for, except any that an order of spins or orbitals brings, so the crystal may be unstable against one.", "Its volume ends 7% smaller than in the measured structure from which it began. The calculation leaves out thermal and zero-point expansion.", "The strongest bonds, judged by their lengths, form separate C₁₅H₁₁N₅ and H₂O groups, and the shortest contact between those is H–O at 1.74 Å. That joins two of one kind of part, and not parts of different kinds. Between atoms other than H it is O–O at 2.72 Å.", "No moments survive from a start with parallel spins.", "The band gap is indirect, from the zone-boundary point k = (0, 0, 0.5) to the zone-boundary point k = (0, 0.5, 0.5). The least direct gap lies at the zone-boundary point k = (0, 0, 0.5). Here k is in the reciprocal axes of the conventional cell.", "In our tests on crystals of molecules, so narrow a gap in r²SCAN+rVV10 was typically 25 to 40% narrower than HSE06's, which may itself be too narrow."]}, "run_times": {"relaxation_and_ground_state": ["The learned potential PET-MAD, first guess at the structure, which DFT may not use (74 atoms): 58 s on 4 vCPUs (AMD EPYC).", "r²SCAN+rVV10 single point, 2 runs (74 atoms, 18 k-points, spin-polarised): 22 to 41 s each on 16 vCPUs (Intel Xeon).", "r²SCAN+rVV10 relaxation, 4 runs (74 atoms): from 10 s (18 k-points, 2 steps) to 36 s (72 k-points, 2 steps) on 16 vCPUs, summing to 84 s.", "r²SCAN+rVV10 single point with band energies, 2 runs (74 atoms, 18 k-points): 13 s (bands at 14 k-points) and 50 s (bands at 66 k-points) on 16 vCPUs (Intel Xeon).", "Together these used 60 vCPU-minutes."]}}